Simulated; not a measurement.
{"formula": "YMgCu", "space_group": "Cmcm", "property": "orbital make-up of the electronic states", "method": {"name": "r²SCAN, with Löwdin's projections of the states", "program": "our DFT code", "known_error": "In our tests on 61 crystals, our DFT code and VASP agreed within 0.05 eV on a centre and 1 point on a share nine times in ten, but another choice of orbitals often changes a share by 10 to 60% of itself, and typically moves a centre by 0.1 eV, or by 0.3 for an early metal's d and 0.7 for a metal's p."}, "notes": ["Our DFT code projects the states on free atoms' orbitals, made orthogonal by Löwdin's method, and our own script averages over energy, so counts and shares are approximate.", "A shell's centre is the mean energy of the middle 80% of its filled states, over all its element's atoms, and its marks are the means around their 10% and 90% points. Its count includes its share of the bonds, so a formally empty shell has one too.", "Energies are from the Fermi level, and states are counted down to −12 eV, or −17 for Y 4d. A shell may have gaps between its marks, so its centre is a mean and needn't be a level. Weight in a distant band can pull a mark far out, and the centre too.", "Densities of states are of both spins, and are converged to about 5%, except beside narrow peaks and in dips. Those at the Fermi level are averaged over about 0.1 eV, so beside a steep edge they take in its tail.", "The rest of the states lies in shells that aren't named, such as most elements' outer s, or in no orbital, as between the atoms. Most metals' empty p shells aren't projected on, so their neighbours' counts and shares take in part of that weight.", "The d shell of Y is wide enough to take in part of the neighbours' states, so its weight in the filled states and at the Fermi level can be too high."], "caution": "The crystal's structure or ground state is in some doubt; see the notes after the results.", "structure": {"cell": {"a": 4.553, "b": 9.767, "c": 5.725}, "sites": [["Y", "4c", 0, 0.3044, 0.25], ["Mg", "4a", 0, 0, 0], ["Cu", "4c", 0, 0.604, 0.25]], "relaxed_in": "r²SCAN", "starting_structure": "a calculated one from the Alexandria database"}, "values": {"filled_shells": {"Y 4d": {"electrons_per_atom": 2.4, "centre_eV": -1.7, "lower_mark_eV": -3.9, "upper_mark_eV": -0.3}, "Cu 3d": {"electrons_per_atom": 9.7, "centre_eV": -3.2, "lower_mark_eV": -3.5, "upper_mark_eV": -2.9}}, "states_at_the_fermi_level_per_eV_per_atom": 0.66, "mean_states_per_eV_per_atom_in_ranges_from_the_fermi_level": {"−1.5 to 0 eV": 0.53, "−0.3 to 0 eV": 0.48, "0 to 0.3 eV": 0.64, "0 to 1.5 eV": 0.66}, "shares_at_the_fermi_level_percent": {"Y 4d": 58, "Cu 3d": 5, "the rest": 37}, "states_at_the_fermi_level_per_eV_per_atom_of_its_element": {"Y 4d": 1.15, "Cu 3d": 0.09}}, "ground_state": {"method": "r²SCAN", "program": "our DFT code", "energy_above_hull_meV_per_atom": 22, "magnetic_order": "none"}, "notes_on_the_results": {"notes": ["Within 1.5 eV of the Fermi level the density of states, per eV and atom and averaged over about 0.1 eV, is highest (0.84) at +0.55 eV. Within 1.5 eV of the Fermi level it is lowest (0.38) at −1.15 eV.", "The remaining notes are on the crystal's structure and ground state.", "Another structure of this formula, one from the Materials Project in space group P-62m, lies 21 meV per atom below the crystal."]}, "run_times": {"this_property": ["Our DFT code, r²SCAN single point with density of states (6 atoms, 486 k-points, 3,072-point k-mesh for the density of states): 29 s on 16 vCPUs (Intel Xeon)."]}}